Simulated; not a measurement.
{"formula": "Rh4CuZn3", "space_group": "I4/mmm", "property": "orbital make-up of the electronic states", "method": {"name": "r²SCAN, with Löwdin's projections of the states", "program": "our DFT code", "known_error": "In our tests on 61 crystals, our DFT code and VASP agreed within 0.05 eV on a centre and 1 point on a share nine times in ten, but another choice of orbitals often changes a share by 10 to 60% of itself, and typically moves a centre by 0.1 eV, or by 0.3 for an early metal's d and 0.7 for a metal's p."}, "notes": ["Our DFT code projects the states on free atoms' orbitals, made orthogonal by Löwdin's method, and our own script averages over energy, so counts and shares are approximate.", "A shell's centre is the mean energy of the middle 80% of its filled states, over all its element's atoms, and its marks are the means around their 10% and 90% points. Its count includes its share of the bonds, so a formally empty shell has one too.", "In our tests against measurement (in arXiv:1505.05245 and arXiv:2007.11150), r²SCAN put the d states of Zn and Cd 1.6 to 3.2 eV too high.", "Energies are from the Fermi level, and states are counted down to −12 eV, or −17 for Zn 3d. A shell may have gaps between its marks, so its centre is a mean and needn't be a level. Weight in a distant band can pull a mark far out, and the centre too.", "Densities of states are of both spins, and are converged to about 5%, except beside narrow peaks and in dips. Those at the Fermi level are averaged over about 0.1 eV, so beside a steep edge they take in its tail.", "The rest of the states lies in shells that aren't named, such as most elements' outer s, or in no orbital, as between the atoms. Most metals' empty p shells aren't projected on, so their neighbours' counts and shares take in part of that weight."], "structure": {"cell": {"a": 4.203, "c": 11.929}, "sites": [["Rh", "8g", 0, 0.5, 0.1243], ["Cu", "2a", 0, 0, 0], ["Zn", "2b", 0, 0, 0.5], ["Zn", "4e", 0, 0, 0.2491]], "relaxed_in": "r²SCAN", "starting_structure": "a calculated one from the Alexandria database"}, "values": {"filled_shells": {"Rh 4d": {"electrons_per_atom": 8.6, "centre_eV": -2.01, "lower_mark_eV": -4.7, "upper_mark_eV": -0.4}, "Cu 3d": {"electrons_per_atom": 9.7, "centre_eV": -2.59, "lower_mark_eV": -3.8, "upper_mark_eV": -1.0}, "Zn 3d": {"electrons_per_atom": 10.0, "centre_eV": -6.71, "lower_mark_eV": -7.1, "upper_mark_eV": -5.7}}, "states_at_the_fermi_level_per_eV_per_atom": 0.95, "mean_states_per_eV_per_atom_in_ranges_from_the_fermi_level": {"−1.5 to 0 eV": 1.49, "−0.3 to 0 eV": 1.43, "0 to 0.3 eV": 0.65, "0 to 1.5 eV": 0.32}, "shares_at_the_fermi_level_percent": {"Rh 4d": 76, "Cu 3d": 12, "Zn 3d": 1, "the rest": 11}, "states_at_the_fermi_level_per_eV_per_atom_of_its_element": {"Rh 4d": 1.43, "Cu 3d": 0.91, "Zn 3d": 0.032}}, "ground_state": {"method": "r²SCAN", "program": "our DFT code", "energy_above_hull_meV_per_atom": 47, "magnetic_order": "none"}, "notes_on_the_results": {"notes": ["Within 1.5 eV of the Fermi level the density of states, per eV and atom and averaged over about 0.1 eV, is highest (1.99) at −1.35 eV. It stays above half of that from −1.93 to −0.03 eV, which reaches beyond those 1.5 eV. Within 1.5 eV of the Fermi level it is lowest (0.14) at +1.25 eV."]}, "run_times": {"this_property": ["Our DFT code, r²SCAN single point with density of states (8 atoms, 9×9×9 k-mesh, 17×17×17 k-mesh for the density of states): 19 s on 16 vCPUs (AMD EPYC)."]}}